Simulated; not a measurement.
{"property": "migration barrier of a dopant or an impurity", "host": "HfO2", "host_structure": "polar orthorhombic", "guest": "Ti", "defect": "interstitial Ti", "charge": 2, "unpaired_electrons": 2, "choice_of_charge": "A rough first look in r²SCAN tried the charges +4, +3 and +2. This one was taken as the lowest of those over part of the gap. It needn't be the stable one at a given Fermi level.", "definition": "The highest point of the lowest path that was found on which the guest can travel without end in at least one direction, counted from the defect's lowest form (a form is a relaxed local minimum), at a fixed charge and spin. As for diffusion in equilibrium, the path needn't pass through that form, though a guest that starts there has to get out of it first. The guest may take a host atom's site while that atom stays beside it (within 3.3 Å for the lowest form, unless the path has a lower one, and about 4.7 Å on the way, or 0.3 Å more in the larger cell). It leaves out the energy to form the defect, and any trapping at others.", "method": "Plane-wave PAW DFT in our DFT code, on the host's r²SCAN lattice, with the supercell fixed and all atoms free. Forms were relaxed from many starts and joined by climbing-image elastic bands, in r²SCAN at 420 eV, in 96 sites with one mean-value k-point. The search then went on from its low forms and hops in 288 sites with the Γ point. In all it took 311 relaxations and 238 bands in r²SCAN. r²SCAN's barrier is from single points on the deciding structures, at 520 eV with one mean-value k-point. HSE06's adds to each of those the change from r²SCAN to HSE06 in the 96-site cell, where both relaxed the forms and the bands. HSE06 had no search of its own. The number of unpaired electrons was held, and a path on which it changes could be lower. A charged cell has a uniform background, and no correction, which would nearly cancel in a barrier. There is no zero-point, thermal, spin–orbit or added dispersion term.", "known_errors": "Against measured barriers of interstitials, r²SCAN missed 13 in covalent semiconductors, mostly silicon, by 0.11 eV on average (at worst 0.75 too low); 5 of H, Li and He in TiO₂, SnO₂ and In₂O₃ by 0.42 eV on average (at worst 1.15 too low); and 10 loosely measured ones, most in nitrides, by 0.43 eV on average (at worst 1.15 too low). HSE06 did about as well. None was of a halogen or in HfO₂, ZrO₂ or Al₂O₃, and a measured barrier can include trapping or be along a harder direction. The search can miss a lower form or path. A second one, with other random starts and twice the effort, moved 3 of 97 barriers by over 0.1 eV. VASP, on the same structures, came within 0.02 eV of 18 r²SCAN barriers of closed-shell defects in hosts with a gap, on average, and 0.11 at worst.", "doubts": ["Some of these results are doubtful; see the notes after them."], "migration_barrier_eV": {"r2SCAN": 2.77, "HSE06": 2.74}, "r2SCAN_barrier_is_for_travel": "along [0 0 1]", "directions": {"about": "These are r²SCAN's as relaxed, and those by extent count from form A. Directions and planes are in the conventional cell, and stand for their equivalents, which together may span more dimensions than one path does. All but the lowest had a lighter search, and so are upper bounds.", "r2SCAN_barriers_by_extent_of_travel_eV": {"along [0 0 1]": 2.77, "within the (0 1 0) plane": 3.11, "in all three dimensions": 3.32}}, "path": {"about": "Structures and energies here are r²SCAN's as relaxed, before the final single points, and energies count from form A. A letter stands for all of a form's copies by symmetry, and a hop may be taken either way. Up to five of the lowest forms are listed, with those on the path. Other atoms than those named may lie well off their sites.", "forms": {"A": {"r2SCAN_energy_eV": 0.0, "is": "Ti between the sites. Nearest to the guest are 6 O at 1.92 to 2.19 Å."}, "B": {"r2SCAN_energy_eV": 1.48, "is": "Ti 0.8 Å from a site of Hf, with a displaced Hf atom 2.6 Å from it. Nearest to the guest are 5 O at 1.92 to 2.16 Å."}, "C": {"r2SCAN_energy_eV": 2.19, "is": "Ti 0.5 Å from a site of Hf, with a displaced Hf atom 2.6 Å from it. Nearest to the guest are 6 O at 1.93 to 2.21 Å."}, "D": {"r2SCAN_energy_eV": 2.22, "is": "Ti between the sites, with a displaced Hf atom 2.6 Å from it. Nearest to the guest are 5 O at 1.90 to 2.30 Å."}, "E": {"r2SCAN_energy_eV": 2.33, "is": "Ti between the sites. Nearest to the guest are 4 O at 1.85 to 2.02 Å."}}, "hops": [{"hop": 1, "between": ["A", "A"], "largest_moves": "Ti by 3.0 Å", "r2SCAN_energies_along_it_eV": [0.0, 0.68, 2.15, 2.36, 2.49, 2.77, 2.17, 1.09, 0.2, 0.0], "is_the_highest": true, "its_moments_or_occupations_change_on_the_way": true}], "a_sequence_of_hops_that_repeats": [1], "at_the_highest_saddle": "Nearest to the guest are 3 O at 1.90 to 1.91 Å and 1 O at 2.12 Å."}, "other_spins_with_energies_over_this_lowest_form": [{"unpaired_electrons": 0, "is_a_closed_shell": true, "lowest_form_eV": {"r2SCAN": 0.53, "HSE06": 0.55}, "top_of_its_path_eV": {"r2SCAN": 2.57, "HSE06": 2.75}}], "r2SCAN_as_relaxed_by_sites_in_the_supercell_eV": {"96": 2.38, "288": 2.77, "96, for the larger cell's form and saddle": 2.67}, "structures": {"about": "The cells are the host's r²SCAN ones. The atoms are those within 4.5 Å of the guest, in Å from it, as r²SCAN relaxed them. The saddle needn't lie beside the lowest form.", "space_group": "Pca2_1 (29)", "conventional_cell_ang": [[5.246, 0.0, 0.0], [0.0, 5.03, 0.0], [0.0, 0.0, 5.059]], "supercell_ang": [[10.493, 0.0, 10.118], [10.493, 0.0, -10.118], [0.0, 15.091, -10.118]], "lowest_form": ["Ti 0.00 0.00 0.00", "O 1.29 0.92 -1.09", "O -1.15 -1.34 0.96", "O -0.18 1.38 1.47", "O -0.64 -1.21 -1.50", "O -1.35 1.39 -0.92", "O 1.44 -1.37 0.92", "Hf -2.58 -0.26 -0.22", "Hf 0.73 -0.18 2.55", "Hf 0.35 2.69 -0.31", "Hf 0.29 -2.77 -0.21", "O 1.95 -1.53 -1.54", "Hf 0.72 -0.27 -2.92", "O 2.44 0.78 1.60", "Hf 3.02 -0.23 -0.24", "O -2.90 0.77 1.57", "O -0.21 1.44 -3.51", "O -0.71 -1.27 3.55", "Hf -1.97 2.45 2.26", "O -0.24 -3.62 1.57", "O 1.72 3.45 1.01", "O -1.44 -3.61 -0.99", "O -0.90 3.81 0.99", "Hf -2.03 -2.63 2.31", "O -3.39 -1.66 -1.53", "O -3.70 -1.59 1.04", "Hf -1.96 2.42 -2.80", "O 3.83 1.46 -0.98", "O -0.76 3.87 -1.56", "O 1.91 3.48 -1.54", "Hf -1.95 -2.61 -2.79", "O -0.89 -1.23 -4.05", "O -4.13 0.79 -1.03", "O 1.96 -1.59 3.54", "O 2.43 0.75 -3.55", "O -1.36 1.39 4.00", "O 1.27 0.79 4.24"], "highest_saddle": ["Ti 0.00 0.00 0.00", "O -0.92 1.41 0.88", "O 1.73 0.44 0.69", "O 0.39 -1.85 -0.25", "O 0.55 1.11 -1.72", "Hf 1.70 -0.73 -1.61", "Hf -1.98 -0.45 1.59", "O -1.93 0.39 -1.71", "O -0.23 -1.43 2.35", "Hf -1.28 2.28 -1.24", "Hf 1.09 2.33 1.39", "O -0.09 -1.55 -2.60", "O -2.57 -1.90 0.10", "O 2.83 -1.76 -0.12", "Hf -1.19 -2.93 -1.24", "Hf 1.10 -2.97 1.32", "O 0.54 1.23 3.17", "O -3.45 0.50 0.61", "O -0.01 3.55 0.02", "O 3.27 0.44 -2.03", "O 2.45 -1.89 2.49", "O -0.69 -3.90 0.57", "Hf 3.75 -0.55 1.30", "O -2.17 0.48 3.38", "Hf -3.83 -0.55 -1.23", "Hf 1.41 -0.50 3.77", "O 2.64 3.12 0.06", "Hf -1.52 -0.57 -3.77", "O -2.67 3.17 0.02", "O -2.75 -1.90 -2.49", "O -0.14 3.50 -2.51", "O 2.61 -2.13 -2.68", "O -2.94 -1.90 2.67", "O -0.14 3.61 2.58", "Hf 1.08 2.13 -3.74", "O 3.16 0.48 3.09", "O 0.52 -3.95 -2.07"]}, "notes_on_the_results": {"doubts": ["r²SCAN's barrier changed by +0.40 eV from the smaller supercell to the larger, so it may not be converged in the cell's size.", "If the spin changes on the way, to 0 unpaired electrons, the barrier in r²SCAN could be as low as 2.57 eV. The crossing between the spins wasn't calculated."]}, "warnings_in_any_run_including_those_set_aside": {"cutoff_below_recommended": "The cutoff of 420 eV is below the recommended 500 eV.", "changed_orbitals": "An atom's p, d or f electrons moved to other orbitals or atoms between two SCF runs.", "changed_spin": "The magnetic moment of an atom or the cell changed by 0.3 Bohr magnetons between two SCF runs.", "neb_electronic_states": "The barrier may be based on energies from two different electronic states.", "barrier_in_doubt": "The path is highest at an end point, so it has no barrier, to the accuracy of force_tolerance.", "neb_end_point": "The last end point is at least 0.165 eV higher than another geometry on the same side of the energy maximum, so the barrier from this end point is underestimated.", "lost_moment": "An atom or the cell lost its initial magnetic moment."}, "run_times": ["a first look at one charge, with several r²SCAN relaxations side by side, in our DFT code (97 atoms): 1,100 s on 16 vCPUs (AMD EPYC).", "a stretch of the search, which is many r²SCAN relaxations and elastic bands, in our DFT code, 21 runs (97 to 289 atoms): 2,104 to 8,060 s each on 16 vCPUs (AMD EPYC, Intel Xeon).", "r²SCAN single point, in our DFT code, 6 runs (97 atoms): 18 to 35 s each on 16 vCPUs (AMD EPYC).", "a stretch of the search, which is many r²SCAN relaxations and elastic bands, in our DFT code, 3 runs (289 atoms): 1,584 to 7,471 s each on 32 vCPUs (AMD EPYC).", "r²SCAN single point, at the higher cutoff and on the finer mesh, in our DFT code, 8 runs (289 atoms): 188 to 506 s each on 16 vCPUs (AMD EPYC).", "relaxations in r²SCAN and then in HSE06, in our DFT code, 2 runs (97 atoms): 196 to 437 s each on 16 vCPUs (AMD EPYC).", "elastic bands in r²SCAN and then in HSE06, with their ends' relaxations, in our DFT code, 6 runs (97 atoms): 1,368 to 5,154 s each on 16 vCPUs (AMD EPYC).", "HSE06 single point, in our DFT code, 2 runs (97 atoms): 117 to 287 s each on 16 vCPUs (AMD EPYC).", "r²SCAN single points that test a closed shell against spin-polarised states, in our DFT code (289 atoms): 757 s on 16 vCPUs (AMD EPYC).", "r²SCAN and HSE06 single points that test a closed shell against spin-polarised states, in our DFT code, 2 runs (97 atoms): 691 to 778 s each on 16 vCPUs (AMD EPYC)."]}